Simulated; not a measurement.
{"material": "amorphous Si₅₂Li₂₃B₁₆La₉ oxide", "nominal_atomic_percent": {"B": 6.32, "La": 3.56, "Li": 9.09, "O": 60.47, "Si": 20.55}, "how_its_cells_were_made": "The learned potential PET-MAD-S 1.6 cooled 6 melts of about 99 atoms (starting temperature 3900 to 4300 K) at 110 to 120 K/ps, with its pressure corrected to DFT's, to 45% of their starting temperature, and then to 300 K in a few ps. VASP, in r²SCAN+rVV10 without spin, then relaxed each glass's atoms and volume at 0 K. Springs kept the hot anions from pairing. So fast a quench leaves more disorder than a real glass has, and the composition may really crystallise or unmix.", "cell": "Number 5 of 6. One cell's values scatter about the glass's.", "atoms_in_the_cell": {"B": 6, "La": 4, "Li": 8, "O": 59, "Si": 20}, "structure": {"method": "A learned potential's quench, last relaxed in r²SCAN+rVV10 by our DFT code.", "cubic_cell_side_angstrom": 10.714, "positions_angstrom": {"B": [[4.36, 9.33, 5.5], [8.37, 6.5, 5.92], [8.22, 10.57, 4.89], [8.02, 0.88, 0.66], [6.75, 5.96, 3.2], [9.81, 9.01, 9.08]], "La": [[3.57, 4.58, 8.44], [0.4, 7.58, 6.36], [0.89, 6.58, 10.54], [5.74, 1.8, 5.53]], "Li": [[10.68, 6.32, 3.43], [3.45, 2.94, 2.69], [3.84, 8.47, 8.65], [6.46, 6.43, 7.37], [2.36, 3.31, 5.0], [7.35, 9.06, 7.13], [0.31, 1.53, 3.93], [6.88, 8.48, 4.5]], "O": [[10.15, 7.76, 8.72], [3.26, 6.13, 4.77], [8.85, 0.67, 1.74], [8.23, 9.78, 3.74], [7.27, 10.42, 5.79], [2.7, 9.74, 3.13], [8.61, 1.13, 10.17], [3.9, 5.0, 2.39], [4.36, 10.59, 5.83], [4.46, 0.8, 9.63], [0.47, 2.94, 0.7], [5.47, 7.64, 9.02], [0.66, 1.61, 6.13], [7.49, 7.7, 0.1], [0.96, 5.31, 1.9], [8.57, 9.59, 8.7], [1.47, 2.94, 3.21], [1.17, 4.62, 9.42], [7.67, 2.97, 5.99], [10.17, 3.83, 6.84], [2.12, 3.61, 6.86], [7.31, 4.8, 2.77], [9.32, 0.71, 4.98], [9.27, 1.09, 7.59], [5.71, 5.92, 4.05], [4.8, 5.77, 6.87], [10.61, 9.8, 9.91], [3.89, 8.31, 6.36], [7.53, 7.56, 6.05], [2.13, 0.28, 0.13], [4.15, 1.54, 1.39], [4.18, 3.59, 4.48], [8.26, 3.53, 8.55], [8.09, 5.44, 6.8], [4.82, 2.57, 7.68], [0.84, 7.93, 3.85], [4.87, 8.8, 4.26], [9.49, 6.46, 5.12], [6.67, 0.81, 0.76], [2.77, 2.74, 10.22], [0.67, 2.24, 8.71], [2.34, 6.5, 7.25], [6.83, 5.49, 9.43], [3.74, 7.59, 2.09], [10.68, 9.76, 6.56], [5.05, 9.85, 1.85], [7.24, 7.22, 2.82], [8.14, 3.88, 0.44], [3.14, 5.93, 10.68], [6.74, 0.81, 8.36], [9.13, 6.11, 1.43], [5.94, 1.27, 3.3], [9.2, 8.71, 1.7], [0.12, 10.34, 3.0], [9.72, 3.78, 2.62], [2.22, 8.55, 9.63], [6.03, 2.99, 9.88], [5.55, 6.25, 0.77], [1.18, 8.76, 1.24]], "Si": [[1.41, 9.58, 10.51], [0.73, 2.89, 7.19], [3.36, 1.29, 10.7], [5.53, 1.78, 8.87], [8.3, 0.51, 8.72], [8.59, 4.58, 1.81], [10.17, 0.53, 6.37], [6.25, 6.86, 10.14], [1.15, 3.12, 9.97], [3.63, 6.69, 6.28], [4.28, 5.11, 4.0], [8.53, 3.88, 6.95], [9.29, 10.08, 2.55], [5.52, 0.7, 1.91], [0.6, 3.77, 2.14], [7.33, 3.98, 9.75], [1.23, 9.11, 2.87], [4.11, 8.97, 2.83], [8.21, 7.46, 1.51], [4.01, 6.2, 1.27]]}}, "density": {"method": "The volume that VASP's r²SCAN+rVV10 gave after the learned potential's quench.", "known_error": "It was 4% from the measured density (root mean square) in 45 oxide glasses and dense films.", "g_per_cm3": 2.95}, "thermal_conductivity": {"method": "Calculated by the harmonic theory of Allen and Feldman, in r²SCAN+rVV10 without spin, by our plane-wave PAW DFT code. That relaxed the cell's atoms again at its volume, to 0.003 eV/Å, and found its force constants by perturbation theory, at 500 eV and Γ. They were interpolated to 4×4×4 wavevectors, with the long-ranged forces of the Born charges. A mode's diffusivity sums its couplings to the others by the heat flux, and we gave that sum's delta function a Gaussian's standard deviation of 1.5 meV, which is four spacings of the lower half of the modes. The modes have Bose–Einstein statistics, and the structure is frozen at every temperature. Anharmonicity, the long free paths of sound waves, any electrons' heat and a film's interfaces are left out.", "known_error": "It usually reads low, and it failed its check on films. For about 55 bulk oxide glasses at room temperature, it gave a median 0.8 of the measured value, and 0.65 to 1.1 for eight in ten. About a quarter of those were measured as diffusivities, which we multiplied by our own heat capacities. For 19 oxide and nitride films the median was 0.8 too, but that range was 0.5 to 1.6, and it predicted the changes between one laboratory's films no better than assuming none. In–Zn and In–Ga–Zn oxides read 0.45 to 0.75, and no oxide of Hf or Zr could be checked. Other temperatures are nearly unchecked, and the cold values can be much lower still, as Si₃N₄'s was at 100 K.", "at_300_k_w_per_m_k": 0.729, "along_x_y_and_z_at_300_k_w_per_m_k": [0.8, 0.685, 0.701], "by_temperature_w_per_m_k": {"100 K": 0.361, "150 K": 0.5, "200 K": 0.6, "250 K": 0.673, "300 K": 0.729, "400 K": 0.805, "500 K": 0.853, "600 K": 0.885}}, "dielectric_response": {"method": "Perturbation theory in r²SCAN+rVV10 by our DFT code, on a shifted 2×2×2 mesh, with the ions' part from the harmonic modes at Γ. One soft mode can dominate that part in a cell.", "known_error": "These weren't themselves checked against measurements. In 356 oxide cells both constants were a median 2% above those of a method in VASP, whose static constant erred by about 25% against measured oxides. That one was 1.6 to 1.8 times too high for five of nine films with much La or Zr, and only 0.4 to 0.6 of the four highest measured constants, those of Nb₂O₅, SrTa₂O₆, LaLuO₃ and a bismuth borate.", "electronic_dielectric_constant": 2.56, "static_dielectric_constant": 6.92, "mean_born_charges_e": {"B": 2.16, "La": 3.88, "Li": 1.09, "O": -1.72, "Si": 3.21}}, "run_times": ["r²SCAN+rVV10 relaxation, perturbation theory with a field and Allen–Feldman sums in our DFT code (97 atoms): 387 s on 16 vCPUs (AMD EPYC)."]}